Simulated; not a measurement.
{"title": "Diffusion of Au through Zr, by vacancies", "series": ["Au in elemental metals, on the host's site", "Guests in Zr, on the host's site"], "method": "Plane-wave PAW DFT in our DFT code, in a neutral periodic cell of the ideal crystal, of fixed size, at 0 K, with no zero-point energy or spin–orbit coupling. The learned potential PET-MAD-S 1.6 proposed starting structures, and gives none of the values. r²SCAN relaxed them with quicker settings: a 2×2×2 k-mesh, a smearing of 0.2 eV, coarser grids, larger cores for a host's late metals, and plane waves that fade out around 390 eV. r²SCAN's energies are single points at those structures, on a 5×5×4 mesh (interpolated from a coarser one) with that cutoff at 450 eV and a search for lower electronic and magnetic states, and are extrapolated from a smearing of 0.1 eV to none. PBEsol, RPBE and optB86b-vdW gave single points on the coarse mesh, with spin only where r²SCAN has moments and with those structures stretched to each one's own lattice, and take r²SCAN's correction for the mesh.", "search": "The potential found 8 forms and tried 47 paths between them. r²SCAN then made 10 relaxations, screened the saddles that could matter by single points, and made 7 climbing-image elastic bands, from bent starts. No saddle's vibrations were calculated. The search allows one vacancy, within 5.8 Å of the guest, and at most one host atom on a wrong site, so it leaves out clusters of vacancies. This is diffusion through the perfect lattice, while in a real film grain boundaries are often much faster.", "definitions": "The migration barrier is the highest saddle of the lowest path found on which the guest can travel without end, over the defect's lowest form. The pair has to travel as a whole, so the vacancy must also get round the guest, or leave it and come back. A binding energy is positive where the two attract. The activation energies are the highest saddle over the lone guest on its site, with and without the cost of making the vacancy, and hold at low temperature while few guests are paired. But where a vacancy costs less than the binding energy, most guests on these sites are paired in equilibrium, so the one with equilibrium vacancies counts from the pair, and equals the migration barrier. Clusters aren't allowed for. A guest that prefers another sort of site has to pay that difference too. A removed host atom joins the host. A relaxation volume is by how much the defect would swell the crystal at a fixed shape (which the bulk modulus also assumes), and directions are on the conventional cell's three axes.", "known_errors": "Against measurements, the main method's activation energies were 7% off on average (0.23 eV, and at worst 32% too low, for Pt in Pt) for self-diffusion in 9 metals, and 6% off on average (0.22 eV, and at worst 17% too high, for Al in Zr) for 14 solutes in Ni, W, Ti and Zr. Differences between guests in one host were off by 0.28 eV, which is 74% of their mean size, and 10 of the 11 over 0.3 eV had the right sign. That misses our mark for the differences. The barrier wasn't checked apart from the other terms. In tests, a final mesh 1.6 times as dense moved 9 barriers by 0.01 eV on average (0.4% of their size, and 0.03 eV at most), and 21 vacancies' formation energies by 0.03 eV on average (1.4% of their size, and 0.13 eV at most). Cells of twice the size moved 14 barriers by 0.09 eV on average (3.0% of their size, and 0.39 eV at most), and 12 vacancies' formation energies by 0.07 eV on average (2.3% of their size, and 0.29 eV at most). VASP in our DFT code's place moved 7 barriers by 0.01 eV on average (0.3% of their size, and 0.02 eV at most), and 4 vacancies' formation energies by 0.01 eV on average (0.3% of their size, and 0.02 eV at most). The search can miss a lower path or form. Of 53 routes that a test searched again, twice as hard and with other potentials, 4 ended with a saddle or a resting form over 0.1 eV lower, and 2 with one that much higher, by up to 23% of the barrier. Binding energies are less sure in proportion. The denser mesh moved 7 of them by 0.03 eV on average (9% of their size, and 0.06 eV at most), and the larger cells moved 10 by 0.04 eV (10%, and 0.14 eV at most).", "host": {"name": "Zr", "structure": "hexagonal close-packed", "space_group": "P6_3/mmc (194)", "r²SCAN lattice constants, Å": [3.245, 3.245, 5.155], "r²SCAN bulk modulus, GPa": 95, "supercell": "96 sites, at least 12.98 Å from their images"}, "values": {"migration barrier, eV": {"r²SCAN": 0.91, "PBEsol": 0.93, "RPBE": 0.77, "optB86b-vdW": 0.88}, "vacancy's formation energy, eV": {"r²SCAN": 2.29, "PBEsol": 2.18, "RPBE": 2.05, "optB86b-vdW": 2.17}, "activation energy with equilibrium vacancies, eV": {"r²SCAN": 3.06, "PBEsol": 3.0, "RPBE": 2.7, "optB86b-vdW": 2.93}, "binding energy of the lowest pair, eV": {"r²SCAN": 0.15, "PBEsol": 0.11, "RPBE": 0.12, "optB86b-vdW": 0.12}, "activation energy at a fixed concentration of vacancies, eV": {"r²SCAN": 0.77, "PBEsol": 0.82, "RPBE": 0.65, "optB86b-vdW": 0.76}, "r²SCAN binding energy of a pair 5.59 Å apart, partly with the quicker settings, eV": -0.07, "the path's highest hop that moves the guest": {"in which": "the guest moves 3.33 Å", "its top over the lowest pair, eV": {"r²SCAN": 0.91, "PBEsol": 0.93, "RPBE": 0.77, "optB86b-vdW": 0.88}}, "directions": "That barrier is for travel within the (0 0 1) plane or any equivalent. A vacancy that goes further than 5.8 Å from the guest wasn't tried, and might open more directions at that barrier.", "migration barrier in all three dimensions (an upper bound), eV": {"r²SCAN": 1.05, "PBEsol": 1.03, "RPBE": 0.88, "optB86b-vdW": 0.97}, "agreement": "r²SCAN, PBEsol, RPBE and optB86b-vdW put the migration barrier from 0.77 to 0.93 eV, a spread of 18% of r²SCAN's value."}, "rates": {"about": "Each is log₁₀ of a rate in s⁻¹, as ν exp(−E/kT) with that functional's energy. ν is 1.4 THz, the frequency in a sine-shaped well of the limiting hop's r²SCAN height, length and mass. That leaves out the entropy and the number of equivalent hops, which can add two or more decades, and an error of 0.1 eV is 0.75 decades at 400 °C.", "one pair's passages over the highest saddle": {"100 °C": {"r²SCAN": -0.2, "PBEsol": -0.5, "RPBE": 1.8, "optB86b-vdW": 0.3}, "400 °C": {"r²SCAN": 5.3, "PBEsol": 5.2, "RPBE": 6.4, "optB86b-vdW": 5.6}, "800 °C": {"r²SCAN": 7.8, "PBEsol": 7.8, "RPBE": 8.5, "optB86b-vdW": 8.0}}, "one guest atom's, with equilibrium vacancies": {"100 °C": {"r²SCAN": -29.2, "PBEsol": -28.4, "RPBE": -24.3, "optB86b-vdW": -27.4}, "400 °C": {"r²SCAN": -10.8, "PBEsol": -10.3, "RPBE": -8.1, "optB86b-vdW": -9.8}, "800 °C": {"r²SCAN": -2.2, "PBEsol": -1.9, "RPBE": -0.6, "optB86b-vdW": -1.6}}}, "the lowest form, in r²SCAN": {"form": "The guest is on a site of Zr, 0.02 Å from its centre. Empty site: Zr (3.2 Å from the guest).", "guest's nearest atoms' distances, Å": {"Zr": [3.06, 3.06, 3.11, 3.12, 3.12, 3.13, 3.13, 3.21, 3.21, 3.26, 3.26]}, "guest's moment, μB": 0.01, "relaxation volume, Å³": -19.9, "atoms around the guest (x y z from it, Å)": "Zr -1.45 -1.01 2.50; Zr 0.14 1.76 2.50; Zr 1.62 -0.94 -2.49; Zr 3.11 0.07 0.09; Zr 1.50 -2.74 0.09; Zr 0.01 1.84 -2.53; Zr -1.59 -0.93 -2.53; Zr -1.64 2.75 0.02; Zr -3.21 0.04 0.02; Zr 1.67 2.80 -0.03; Zr -1.59 -2.85 -0.03"}, "the highest saddle, in r²SCAN": {"on a hop in which": "the guest moves 3.33 Å", "guest's nearest atoms' distances, Å": {"Zr": [2.75, 2.9, 2.93, 3.0, 3.33, 3.33, 3.37, 3.38]}, "guest's moment, μB": 0.0, "relaxation volume, Å³": -15.2, "atoms around the guest (x y z from it, Å)": "Zr 0.01 2.75 -0.03; Zr 0.01 -1.30 2.59; Zr 0.01 -1.29 -2.63; Zr 0.00 -3.00 -0.02; Zr -1.61 1.57 2.45; Zr 1.62 1.57 2.45; Zr -1.61 1.58 -2.51; Zr 1.62 1.57 -2.51"}, "path": {"about": "Energies here are r²SCAN's with the quicker settings, over form A, which is the lowest with the final ones. These hops can be repeated without end, and each round advances the guest by 2.81 Å along [2 1 0] on average.", "forms": {"A": {"energy, eV": 0.0, "form": "The guest is on a site of Zr, 0.02 Å from its centre. Empty site: Zr (3.2 Å from the guest)."}, "B": {"energy, eV": 0.11, "form": "The guest is on a site of Zr, 0.05 Å from its centre. Empty site: Zr (3.3 Å from the guest)."}}, "hops": [{"from": "A", "to": "B", "in which": "an atom of Zr moves 2.94 Å", "top, eV": 0.52}, {"from": "B", "to": "B", "in which": "the guest moves 3.33 Å", "top, eV": 0.94}, {"from": "B", "to": "B", "in which": "an atom of Zr moves 2.79 Å", "top, eV": 0.43}, {"from": "B", "to": "A", "in which": "an atom of Zr moves 2.94 Å", "top, eV": 0.52}]}, "run_times": ["r²SCAN relaxation of the perfect supercell, in our DFT code (96 atoms): 91 s on 16 vCPUs (AMD EPYC).", "r²SCAN single points at the full cutoff, on the fine mesh with a search for lower electronic states, and on the coarse mesh, in our DFT code, 6 runs (95 to 96 atoms): 769 to 3,373 s each on 16 vCPUs (AMD EPYC, Intel Xeon).", "single points in PBEsol, RPBE, optB86b-vdW, in our DFT code, 4 runs (95 to 96 atoms): 165 to 1,561 s each on 8 vCPUs (AMD EPYC).", "relaxations of a reference crystal or molecule in each functional, in our DFT code, 4 runs (1 to 2 atoms): 7 to 15 s each on 8 vCPUs (AMD EPYC, Intel Xeon).", "a search for forms and paths with the learned potential PET-MAD-S 1.6, which only proposes structures (95 atoms): 284 s on 8 vCPUs (Intel Xeon).", "a stretch of the search for the lowest path, which is many r²SCAN relaxations and elastic bands, in our DFT code, 2 runs (95 atoms): 2,336 to 2,998 s each on 16 vCPUs (AMD EPYC).", "a search for single sites' forms with the learned potential PET-MAD-S 1.6, which only proposes structures, 2 runs (95 to 96 atoms): 89 to 129 s each on 4 vCPUs (AMD EPYC).", "r²SCAN relaxations of one site, in our DFT code, 2 runs (95 to 96 atoms): 86 to 161 s each on 8 vCPUs (AMD EPYC)."]}